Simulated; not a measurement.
{"formula": "SrHgNpI6", "space_group": "P312", "property": "effective masses", "method": {"name": "r²SCAN+rVV10 without spin–orbit coupling or phonons, as the bare bands' conductivity masses, averaged over each edge's carriers at 300 K", "program": "The DFT code and BoltzTraP2 26.3.1", "known_error": "We have no test on magnets or on bands as narrow as its electrons', whose masses depend strongly on the functional, and whose real carriers often hop as small polarons."}, "notes": ["A carrier's mass is the harmonic mean over directions.", "The distance to the next band is the least at one k-point, among the states within 0.1 eV of the edge.", "The moments are held in their order, which a real crystal may have lost at 300 K. Another order, even of nearly the same energy, can halve or double a heavy mass.", "Values are capped at 50 mₑ. A heavier mass is only rough, and the interpolation's noise can make it far too light.", "In reality an actinide's 5f bands are much changed by spin–orbit coupling and by correlation, which are left out, so the figures for any edge that is made of them are only a rough guide.", "The remaining notes are on the crystal's structure and ground state.", "A partly filled 5f shell has several states in r²SCAN, and a calculation can end in one that is up to 0.1 eV per atom above the lowest, with another gap and another ranking of the magnetic orders.", "The ground state's moments on neptunium are the spins alone, without the orbital moments that spin–orbit coupling brings. The real moments on neptunium, and their order, may be quite different, or they may vanish.", "r²SCAN puts the filled 5f levels of neptunium too high and the empty ones too low, so the real gap may be much wider than r²SCAN's, as it was by 1.5 to 2 eV in our tests of three dioxides.", "The ground state's band edges weren't searched for again with spin–orbit coupling, so its gap with that may be too wide. The ground state's two gaps alone don't show whether spin–orbit coupling has inverted the bands.", "With spin–orbit coupling a gap in r²SCAN+rVV10 is usually too narrow, unless the bands are inverted, so it needn't be nearer the real one than the gap without.", "r²SCAN+rVV10 can choose the wrong magnetic order, or give one to a crystal that really has none."], "caution": "Some of these results are doubtful; see the notes after them.", "values": {"electron_mass_mₑ": 12, "electron_masses_by_direction_mₑ": {"in the ab plane": 8.2, "along c": "over 50"}, "electron_density_of_states_mass_mₑ": 13, "effective_density_of_conduction_states_at_300_K_per_cm3": 1.2e+21, "distance_to_the_next_conduction_band_of_its_spin_eV": 0.0, "hole_mass_mₑ": 1.7, "hole_masses_by_direction_mₑ": {"in the ab plane": 1.4, "along c": 3.3}, "hole_density_of_states_mass_mₑ": 1.8, "effective_density_of_valence_states_at_300_K_per_cm3": 6e+19, "distance_to_the_next_valence_band_of_its_spin_eV": 0.12}, "structure": {"cell": {"a": 8.065, "c": 7.394}, "sites": [["Sr", "1a", 0, 0, 0], ["Hg", "1d", "1/3", "2/3", 0.5], ["Np", "1e", "2/3", "1/3", 0], ["I", "6l", 0.357, 0.0387, 0.7587]], "relaxed_in": "r²SCAN+rVV10", "starting_structure": "a calculated one from the Alexandria database"}, "ground_state": {"method": "r²SCAN+rVV10", "program": "dft", "energy_above_hull_meV_per_atom": 138, "magnetic_order": "antiferromagnetic"}, "notes_on_the_results": {"notes": ["Spin–orbit coupling, which is left out, takes much of r²SCAN+rVV10's gap, so the real masses may be far from these, and even several times lighter.", "Electrons: 8.22 mₑ in the ab plane and 750 along c, with a harmonic mean of 12.3. Their density-of-states mass, with all bands and valleys, is 13.5 mₑ. At the edge's own wavevector, the next band of its spin lies 0.01 eV higher. Among the states within 0.1 eV of the edge, that vertical distance falls to zero.", "The gap of these bands, 0.27 eV, is well under HSE06's, 0.57, so their edges may be other states than the real ones, or have other shapes.", "The magnetic cell is twice as large as the crystal's primitive cell. That folds the bands, so the next band can be the same one, brought from another wavevector.", "The remaining notes are on the crystal's structure and ground state.", "The crystal's relaxation moved far from the starting structure.", "The crystal's strongest bonds, judged by their lengths, formed layers before its relaxation, and now form a three-dimensional network."]}, "run_times": {"this_property": ["r²SCAN+rVV10 single point with band energies, 6 runs (18 atoms, 75 k-points, spin-polarised): from 3.1 min (bands at 12 k-points) to 22 min (bands at 320 k-points) on 16 vCPUs (Intel Xeon), summing to 60 min.", "BoltzTraP2, band interpolation and Boltzmann transport (18 atoms, 12 bands, 77 irreducible k-points): 3 s on 4 vCPUs (Intel Xeon).", "Together these used 16 vCPU-hours."]}}